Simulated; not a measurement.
{"formula": "XeTe4O4F20", "space_group": "P-1", "property": "orbital make-up of the electronic states", "method": {"name": "r²SCAN+rVV10, with Löwdin's projections of the states", "program": "our DFT code", "known_error": "In our tests on 61 crystals, our DFT code and VASP agreed within 0.05 eV on a centre and 1 point on a share nine times in ten, but another choice of orbitals often changes a share by 10 to 60% of itself, and typically moves a centre by 0.1 eV, or by 0.3 for an early metal's d and 0.7 for a metal's p."}, "notes": ["Our DFT code projects the states on free atoms' orbitals, made orthogonal by Löwdin's method, and our own script averages over energy, so counts and shares are approximate.", "A shell's centre is the mean energy of the middle 80% of its filled states, over all its element's atoms, and its marks are the means around their 10% and 90% points. Its count includes its share of the bonds, so a formally empty shell has one too.", "What a shell has below the lowest energy that is counted, as in the 2s bands of N, O and F, is left out, so its count can be short.", "Energies are from the valence-band top, and states are counted down to −12 eV, or −17 for Te 5s. A shell may have gaps between its marks, so its centre is a mean and needn't be a level. Weight in a distant band can pull a mark far out, and the centre too.", "The shares of the highest filled and the lowest empty state are means over any states that are degenerate with them. Those within 0.3 eV can differ, since a flatter band nearby can outweigh that state.", "The rest of the states lies in shells that aren't named, such as most elements' outer s, or in no orbital, as between the atoms.", "These states are calculated without spin–orbit coupling, which would split Te 5p and Xe 5p.", "The remaining notes are on the crystal's structure and ground state.", "In a crystal of molecules, the gap in r²SCAN+rVV10 was typically 35 to 45% narrower than by G₀W₀ in our tests."], "values": {"filled_shells": {"Xe 5p": {"electrons_per_atom": 3.6, "centre_eV": -4.51, "lower_mark_eV": -7.5, "upper_mark_eV": -0.4}, "Te 5s": {"electrons_per_atom": 0.7, "centre_eV": -9.66, "lower_mark_eV": -10.2, "upper_mark_eV": -8.8}, "Te 5p": {"electrons_per_atom": 1.0, "centre_eV": -5.56, "lower_mark_eV": -6.4, "upper_mark_eV": -3.7}, "O 2p": {"electrons_per_atom": 4.8, "centre_eV": -1.88, "lower_mark_eV": -6.2, "upper_mark_eV": -0.2}, "F 2p": {"electrons_per_atom": 5.5, "centre_eV": -2.95, "lower_mark_eV": -5.7, "upper_mark_eV": -1.7}}, "shares_within_0.3_eV_of_the_valence_band_top_percent": {"O 2p": 72, "Xe 5p": 11, "F 2p": 11, "Te 5p": 1, "Te 5s": 1, "the rest": 5}, "shares_within_0.3_eV_of_the_conduction_band_bottom_percent": {"Xe 5p": 32, "O 2p": 26, "F 2p": 17, "Te 5s": 15, "Te 5p": 2, "the rest": 9}, "shares_of_the_highest_filled_state_percent": {"O 2p": 81, "F 2p": 7, "Te 5p": 1, "the rest": 11}, "shares_of_the_lowest_empty_state_percent": {"Xe 5p": 29, "O 2p": 22, "F 2p": 20, "Te 5s": 19, "Te 5p": 1, "the rest": 9}}, "structure": {"cell": {"a": 5.355, "b": 8.345, "c": 9.987, "alpha": 109.59, "beta": 98.42, "gamma": 90.85}, "sites": [["Xe", "1a", 0, 0, 0], ["Te", "2i", 0.2333, 0.3996, 0.2559], ["Te", "2i", 0.2647, 0.0994, 0.7362], ["O", "2i", 0.2382, 0.9602, 0.85], ["O", "2i", 0.2731, 0.1678, 0.1513], ["F", "2i", 0.0587, 0.9718, 0.3634], ["F", "2i", 0.0835, 0.6108, 0.8521], ["F", "2i", 0.0862, 0.3397, 0.3897], ["F", "2i", 0.1295, 0.2771, 0.8671], ["F", "2i", 0.1972, 0.6237, 0.3592], ["F", "2i", 0.2999, 0.2368, 0.6295], ["F", "2i", 0.3977, 0.925, 0.6046], ["F", "2i", 0.3803, 0.4738, 0.1294], ["F", "2i", 0.4133, 0.8214, 0.1633], ["F", "2i", 0.4506, 0.5907, 0.639]], "relaxed_in": "r²SCAN+rVV10", "starting_structure": "a calculated one from the Materials Cloud three-dimensional crystals database, as copied in the data set Massive Atomic Diversity"}, "ground_state": {"method": "r²SCAN+rVV10", "program": "our DFT code", "energy_above_hull_meV_per_atom": 125, "magnetic_order": "none"}, "run_times": {"this_property": ["Our DFT code, r²SCAN+rVV10 single point with density of states (29 atoms, 60 k-points, 462-point k-mesh for the density of states): 4.5 min on 16 vCPUs (Intel Xeon)."]}}